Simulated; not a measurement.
{"formula": "Co2Ge", "space_group": "Pnma", "property": "phonon spectrum", "method": {"name": "harmonic phonons by finite displacements in r²SCAN", "program": "The DFT code for the forces and phonopy 4.13 for the interpolation, with our own scripts for the force constants and sums", "known_error": "In our tests on crystals that r²SCAN makes magnetic metals, the highest optical frequency at Γ, without any longitudinal shift, was typically 4% from the measured one and at worst 19% (12 crystals), but it gave a stable ferromagnet (hcp Co) a large imaginary mode in two programs."}, "notes": ["The force constants are from frozen waves at 9 distinct wavevectors, on a superlattice that is at least 12 Å across.", "The electrons are smeared by 0.15 eV, which weakens any anomaly that comes from the Fermi surface.", "The sums over the modes are given whether or not the crystal survives to each temperature, and leave out anharmonicity, thermal expansion, the electrons' part and the spins' part.", "The k-points can move a metal's low modes far: in our tests a denser mesh raised one by half in one metal, and made a large imaginary one real in another.", "The spectrum is that of this magnetic state, and weak moments that the real metal lacks could hide an instability.", "An instability that the Fermi surface causes between the calculated wavevectors could be missed, as could a weak one to a uniform strain.", "The Debye temperature is that of a Debye spectrum with the same mean frequency, and can lie far from the usual one, which rests on the sound waves.", "The dispersion's lines are in the reciprocal axes of the conventional cell, and run from Γ up to the wave that doubles the primitive cell. A point with * is interpolated, which is least sure for the lowest branches, and can make a real mode imaginary.", "Wavevectors q are in the reciprocal axes of the conventional cell.", "The remaining notes are on the crystal's structure and ground state.", "r²SCAN puts the magnetic metals Cr, Fe and Co too low in energy beside many of their compounds, so one that has been made can seem unstable, most of all where that element is among its competing phases.", "r²SCAN can give a metal moments that are too large, or that the real one lacks, and can choose the wrong order."], "values": {"has_imaginary_modes": false, "highest_frequency_cm-1": 317, "optical_frequencies_at_gamma_cm-1": [90, 104, 110, 126, 129, 132, 139, 141, 169, 176, 176, 178, 180, 181, 186, 186, 202, 202, 222, 224, 231, 233, 250, 253, 257, 258, 279, 281, 283, 286, 286, 298, 317], "frequencies_at_zone_boundary_cm-1": {"q = (0, 0, 1/2)": [58, 58, 72, 72, 123, 123, 137, 137, 140, 140, 147, 147, 169, 169, 172, 172, 180, 180, 196, 196, 206, 206, 209, 209, 251, 251, 258, 258, 273, 273, 283, 283, 284, 284, 309, 309], "q = (1/2, 0, 0)": [72, 72, 91, 91, 103, 103, 126, 126, 129, 129, 168, 168, 170, 170, 189, 189, 195, 195, 217, 217, 223, 223, 228, 228, 233, 233, 257, 257, 261, 261, 288, 288, 291, 291, 302, 302], "q = (1/2, 0, 1/2)": [84, 84, 102, 102, 113, 113, 115, 115, 150, 150, 156, 156, 172, 172, 184, 184, 191, 191, 210, 210, 212, 212, 213, 213, 244, 244, 248, 248, 279, 279, 283, 283, 295, 295, 298, 298], "q = (1/2, 1/2, 0)": [91, 91, 91, 91, 117, 117, 117, 117, 164, 164, 164, 164, 177, 177, 177, 177, 195, 195, 195, 195, 221, 221, 221, 221, 240, 240, 240, 240, 281, 281, 281, 281, 298, 298, 298, 298], "q = (1/2, 1/2, 1/2)": [96, 96, 96, 96, 127, 127, 127, 127, 159, 159, 159, 159, 173, 173, 173, 173, 194, 194, 194, 194, 213, 213, 213, 213, 246, 246, 246, 246, 276, 276, 276, 276, 303, 303, 303, 303], "q = (0, 1/2, 0)": [107, 107, 109, 109, 116, 116, 116, 116, 138, 138, 144, 144, 161, 161, 167, 167, 193, 193, 193, 193, 208, 208, 233, 233, 234, 234, 251, 251, 278, 278, 282, 282, 298, 298, 311, 311], "q = (0, 1/2, 1/2)": [113, 113, 113, 113, 118, 118, 122, 122, 149, 149, 154, 154, 155, 155, 162, 162, 170, 170, 188, 188, 218, 218, 228, 228, 239, 239, 246, 246, 265, 265, 297, 297, 298, 298, 311, 311]}, "dispersion_cm-1": {"(ζ, 0, 0)": {"ζ = 0": [0, 0, 0, 90, 104, 110, 126, 129, 132, 139, 141, 169, 176, 176, 178, 180, 181, 186, 186, 202, 202, 222, 224, 231, 233, 250, 253, 257, 258, 279, 281, 283, 286, 286, 298, 317], "ζ = 1/4*": [44, 51, 79, 91, 102, 107, 126, 126, 128, 136, 153, 168, 169, 169, 174, 175, 201, 202, 206, 209, 212, 223, 223, 229, 238, 239, 247, 259, 259, 274, 286, 287, 287, 288, 296, 313], "ζ = 1/2": [72, 72, 91, 91, 103, 103, 126, 126, 129, 129, 168, 168, 170, 170, 189, 189, 195, 195, 217, 217, 223, 223, 228, 228, 233, 233, 257, 257, 261, 261, 288, 288, 291, 291, 302, 302]}, "(0, ζ, 0)": {"ζ = 0": [0, 0, 0, 90, 104, 110, 126, 129, 132, 139, 141, 169, 176, 176, 178, 180, 181, 186, 186, 202, 202, 222, 224, 231, 233, 250, 253, 257, 258, 279, 281, 283, 286, 286, 298, 317], "ζ = 1/4*": [67, 68, 101, 104, 106, 121, 122, 124, 136, 140, 146, 148, 159, 161, 167, 169, 175, 182, 194, 199, 200, 216, 232, 239, 246, 247, 252, 257, 260, 267, 286, 286, 298, 301, 302, 306], "ζ = 1/2": [107, 107, 109, 109, 116, 116, 116, 116, 138, 138, 144, 144, 161, 161, 167, 167, 193, 193, 193, 193, 208, 208, 233, 233, 234, 234, 251, 251, 278, 278, 282, 282, 298, 298, 311, 311]}, "(0, 0, ζ)": {"ζ = 0": [0, 0, 0, 90, 104, 110, 126, 129, 132, 139, 141, 169, 176, 176, 178, 180, 181, 186, 186, 202, 202, 222, 224, 231, 233, 250, 253, 257, 258, 279, 281, 283, 286, 286, 298, 317], "ζ = 1/4*": [31, 38, 66, 80, 95, 122, 129, 134, 134, 138, 147, 169, 170, 176, 177, 180, 180, 183, 193, 194, 200, 204, 218, 224, 248, 254, 256, 256, 260, 281, 281, 282, 285, 285, 302, 315], "ζ = 1/2": [58, 58, 72, 72, 123, 123, 137, 137, 140, 140, 147, 147, 169, 169, 172, 172, 180, 180, 196, 196, 206, 206, 209, 209, 251, 251, 258, 258, 273, 273, 283, 283, 284, 284, 309, 309]}}, "density_of_states": {"bin_width_cm-1": 20, "percent_of_modes": [0, 0, 1, 2, 5, 7, 9, 8, 11, 10, 9, 7, 9, 5, 12, 5]}, "mean_frequency_cm-1": 196, "mean_frequency_by_element_cm-1": {"Co": 198, "Ge": 192}, "debye_temperature_of_the_mean_frequency_K": 376, "widest_gap_cm-1": 0, "zero_point_energy_meV_per_atom": 36.4, "vibrational_free_energy_meV_per_atom": {"50 K": 36, "100 K": 34, "200 K": 19, "298 K": -7, "600 K": -127, "1000 K": -345}, "vibrational_entropy_J_per_K_mol_atoms": {"50 K": 1.8, "100 K": 8.0, "200 K": 20.3, "298 K": 29.1, "600 K": 45.8, "1000 K": 58.4}, "isochoric_heat_capacity_J_per_K_mol_atoms": {"50 K": 4.8, "100 K": 13.6, "200 K": 20.9, "298 K": 23.0, "600 K": 24.4, "1000 K": 24.8}, "isochoric_specific_heat_at_298_K_J_per_g_K": 0.362, "mean_on_site_force_constant_N_per_m": {"Co": 150, "Ge": 183}, "rms_displacement_along_one_axis_at_298_K_Å": {"Co": 0.073, "Ge": 0.072}, "rms_displacement_along_one_axis_at_0_K_Å": {"Co": 0.041, "Ge": 0.038}, "rms_displacement_by_axis_at_298_K_Å": {"Co": {"a": 0.075, "b": 0.072, "c": 0.071}, "Ge": {"a": 0.08, "b": 0.064, "c": 0.072}}}, "structure": {"cell": {"a": 4.988, "b": 3.819, "c": 7.144}, "sites": [["Co", "4c", 0.0365, 0.25, 0.2236], ["Co", "4c", 0.1743, 0.25, 0.5624], ["Ge", "4c", 0.2033, 0.25, 0.8954]], "relaxed_in": "r²SCAN", "starting_structure": "a calculated one from the Materials Project"}, "ground_state": {"method": "r²SCAN", "program": "dft", "energy_above_hull_meV_per_atom": 81, "magnetic_order": "ferromagnetic"}, "notes_on_the_results": {"notes": ["The zone's boundary is listed only where a wave doubles the cell. The softest mode there has 60% of its kinetic energy on Co and 40% on Ge, and moves the atoms mostly along a.", "The spectrum has no gap wider than 6 cm⁻¹.", "The forces are those of its calculated ferromagnetic order at 0 K."]}, "run_times": {"this_property": ["r²SCAN single point, 69 runs (spin-polarised): from 18 s (12 atoms, 720 k-points) to 18 min (48 atoms, 180 k-points) on 16 vCPUs, summing to 5.7 h.", "phonopy, phonon spectrum and thermal properties from given force constants (12 atoms): 2 s on 4 vCPUs (AMD EPYC).", "phonopy, phonon density of states from given force constants (12 atoms): 1 s on 4 vCPUs (AMD EPYC).", "phonopy, phonon dispersion from given force constants (12 atoms): 1 s on 4 vCPUs (AMD EPYC).", "Together these used 91 vCPU-hours."]}}